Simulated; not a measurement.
{"formula": "La2MnO6", "space_group": "C2/c", "property": "orbital make-up of the electronic states", "method": {"name": "r²SCAN+U (U = 1.7 eV on Mn), with Löwdin's projections of the states", "program": "our DFT code", "known_error": "In our tests on eleven compounds of Cr to Ni, VASP's U, which acts on other orbitals than our DFT code's, gave the d states 1 to 9 points more of the valence edge, in one made the lowest empty state another band's, and moved the d states' centre up by up to 0.4 eV and the anion's p down by up to 0.6 in the five where those were compared, while another choice of orbitals often changes a share by 10 to 60% of itself."}, "notes": ["Our DFT code projects the states on free atoms' orbitals, made orthogonal by Löwdin's method, and our own script averages over energy, so counts and shares are approximate.", "A shell's centre is the mean energy of the middle 80% of its filled states, over all its element's atoms, and its marks are the means around their 10% and 90% points. Its count includes its share of the bonds, so a formally empty shell has one too.", "What a shell has below the lowest energy that is counted, as in the 2s bands of N, O and F, is left out, so its count can be short.", "Energies are from the valence-band top, and states are counted down to −12 eV. A shell may have gaps between its marks, so its centre is a mean and needn't be a level. Weight in a distant band can pull a mark far out, and the centre too.", "The U lowers the filled states of the shell that it acts on and raises the empty ones, so these figures depend on its size.", "The shares of the highest filled and the lowest empty state are means over any states that are degenerate with them. Those within 0.3 eV can differ, since a flatter band nearby can outweigh that state.", "The rest of the states lies in shells that aren't named, such as most elements' outer s, or in no orbital, as between the atoms. Most metals' empty p shells aren't projected on, so their neighbours' counts and shares take in part of that weight.", "The d shell of La is wide enough to take in part of the neighbours' states, so its weight in the filled states can be too high.", "The f shell of La is empty in the free atom, so its count is mixed in from other states, and its weight in the filled states depends much on the projection.", "The remaining notes are on the crystal's structure and ground state.", "In our tests on oxides, the gap in r²SCAN with a U missed measured ones by 0.5 eV on average, and was about as often too wide as too narrow.", "r²SCAN+U can choose the wrong magnetic order, or give one to a crystal that really has none."], "caution": "The crystal's structure or ground state is in some doubt; see the notes after the results.", "structure": {"cell": {"a": 14.524, "b": 4.365, "c": 8.439, "beta": 107.08}, "sites": [["La", "8f", 0.1689, 0.0073, 0.0844], ["Mn", "4e", 0, 0.4609, 0.25], ["O", "8f", 0.0012, 0.2366, 0.4067], ["O", "8f", 0.096, 0.3225, 0.7965], ["O", "8f", 0.2439, 0.4818, 0.622]], "relaxed_in": "r²SCAN+U (U = 1.7 eV on Mn)", "starting_structure": "a guess, made by putting other elements into another crystal's structure, and relaxing or resizing it with learned potentials"}, "values": {"filled_shells": {"La 5d": {"electrons_per_atom": 1.1, "centre_eV": -2.27, "lower_mark_eV": -4.8, "upper_mark_eV": -1.0}, "La 4f": {"electrons_per_atom": 0.2, "centre_eV": -1.39, "lower_mark_eV": -3.4, "upper_mark_eV": -0.6}, "Mn 3d": {"electrons_per_atom": 4.8, "centre_eV": -5.08, "lower_mark_eV": -6.0, "upper_mark_eV": -2.0}, "O 2p": {"electrons_per_atom": 4.7, "centre_eV": -2.6, "lower_mark_eV": -5.2, "upper_mark_eV": -0.8}}, "shares_within_0.3_eV_of_the_valence_band_top_percent": {"O 2p": 63, "Mn 3d": 30, "La 5d": 3, "La 4f": 1, "the rest": 3}, "shares_within_0.3_eV_of_the_conduction_band_bottom_percent": {"O 2p": 52, "Mn 3d": 44, "La 5d": 2, "La 4f": 1, "the rest": 2}, "shares_of_the_highest_filled_state_percent": {"O 2p": 68, "Mn 3d": 27, "La 4f": 2, "La 5d": 1, "the rest": 2}, "shares_of_the_lowest_empty_state_percent": {"O 2p": 49, "Mn 3d": 45, "La 5d": 2, "the rest": 3}}, "ground_state": {"method": "r²SCAN+U", "program": "our DFT code", "energy_above_hull_meV_per_atom": 87, "magnetic_order": "antiferromagnetic", "kind_of_order_is_decided_in_this_method": false}, "notes_on_the_results": {"notes": ["The remaining notes are on the crystal's structure and ground state.", "The magnetic order is undecided, since the lowest states are too close to rank with confidence.", "The gap depends on the order: in r²SCAN+U and on the same k-points, another state, with a net moment of 1.0 μB per formula unit, has a gap that is 0.41 eV narrower.", "The electrons with a U may settle in several states, and this is the lowest that a search found in this cell."]}, "run_times": {"this_property": ["Our DFT code, r²SCAN+U single point with density of states (36 atoms, 80 k-points, 392-point k-mesh for the density of states, spin-polarised): 4.4 min on 16 vCPUs (AMD EPYC)."]}}